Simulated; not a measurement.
{"formula": "InGeSe3", "space_group": "P-31m", "property": "lattice thermal conductivity", "of": {"temperature_K": 600}, "method": {"name": "the phonons' Boltzmann equation with three-phonon, four-phonon and isotope scattering, and wave-like tunnelling between branches, on forces from r²SCAN+rVV10", "program": "The DFT code, phono3py 4.13 and FourPhonon 1.3, with our own scripts for the force constants", "known_error": "In our test of r²SCAN+rVV10 near 300 K on 14 crystals of layers or chains, and none of molecules, it was typically a factor of 1.4 from the measured value, and mostly too high."}, "notes": ["The crystal is taken as perfectly ordered, and any mixing of its elements on one kind of site, as in a solid solution, would usually lower the conductivity, and greatly if their masses differ widely.", "The conductivity is a mean over directions, for the perfect lattice as it is at 0 K, whether or not that survives to this temperature.", "The force constants were fitted to the forces in 96 randomly displaced supercells, with Born charges found by perturbation theory with r²SCAN.", "Across weak bonds the value is the least sure: in three layered crystals, other random supercells moved it by 11 to 24%, and the ratio of the best direction to the worst by up to 37%.", "The strongest bonds set the cubic forces' share, which says little of a loosely held atom.", "The carriers' medians are weighted by the heat that each mode carries, and that of the free path needn't be the product of the other two. These medians follow whichever modes still carry the heat, so more scattering can raise them.", "The carriers' speed along a direction is only its part that way, and the figures that name no direction are of the mean.", "Branches are counted from the lowest at each wavevector.", "The phonons' mesh has 1,089 wavevectors, and a listed mode's share of the heat is that of all its equivalent wavevectors together. The modes nearest Γ also stand for the longer waves that the mesh misses, so their shares, and those of the lowest frequencies, depend on the mesh.", "Tunnelling between branches is in the conductivity, and is left out of the shares of the heat and of the medians.", "The grains' walls are taken to scatter every phonon. The values by axis within one grain have the bulk crystal's tunnelling.", "Wavevectors q are in the reciprocal axes of the conventional cell."], "caution": "Some of these results are doubtful; see the notes after them.", "values": {"conductivity_W_per_m_K": 1.7, "conductivity_by_axis_W_per_m_K": {"a": 2.2, "b": 2.2, "c": 0.65}, "isotopically_pure_conductivity_W_per_m_K": 1.7, "conductivity_in_100_nm_grains_W_per_m_K": 1.3, "conductivity_by_axis_within_one_100_nm_grain_W_per_m_K": {"a": 1.7, "b": 1.7, "c": 0.42}, "frequency_below_which_heat_is_carried_in_100_nm_grains_cm-1": {"50%": 41, "90%": 82}, "percent_of_heat_by_the_lowest_three_branches_in_100_nm_grains": 66, "lattice_thermal_diffusivity_mm2_per_s": 1.1, "isochoric_heat_capacity_MJ_per_m3_K": 1.6, "heat_carriers": {"median_free_path_nm": 24, "median_speed_km_per_s": 2.3, "median_lifetime_ps": 8.6, "percent_of_heat_capacity_that_carries_half_the_heat": 0.99}, "heat_carriers_along_the_best_direction": {"median_speed_km_per_s": 1.9, "median_lifetime_ps": 7.0, "percent_of_heat_capacity_that_carries_half_the_heat": 0.63}, "heat_carriers_along_the_worst_direction": {"median_speed_km_per_s": 1.4, "median_lifetime_ps": 28, "percent_of_heat_capacity_that_carries_half_the_heat": 0.1}, "frequency_below_which_heat_is_carried_cm-1": {"50%": 34, "90%": 75}, "percent_of_heat_by_frequency_cm-1": {"0 to 20": 17, "20 to 30": 30, "30 to 40": 11, "40 to 50": 13, "50 to 60": 10, "60 to 70": 5, "70 to 80": 6, "80 to 90": 4, "over 90": 5}, "percent_of_heat_by_branch": {"1": 20, "2": 23, "3": 30, "4": 11, "5": 4, "6": 3, "7 to 30": 9}, "modes_that_carry_the_most_heat": [{"branch": 3, "at": "q = (1/11, 0, 1/9)", "equivalent_wavevectors": 12, "frequency_cm-1": 24, "speed_km_per_s": 4.0, "lifetime_ps": 25, "percent_of_heat": 7.1}, {"branch": 3, "at": "q = (1/11, 0, 0)", "equivalent_wavevectors": 6, "frequency_cm-1": 23, "speed_km_per_s": 4.2, "lifetime_ps": 31, "percent_of_heat": 5.5}, {"branch": 1, "at": "q = (1/11, 0, 1/9)", "equivalent_wavevectors": 12, "frequency_cm-1": 13, "speed_km_per_s": 1.9, "lifetime_ps": 51, "percent_of_heat": 3.4}, {"branch": 2, "at": "q = (1/11, 0, 1/9)", "equivalent_wavevectors": 12, "frequency_cm-1": 15, "speed_km_per_s": 2.3, "lifetime_ps": 33, "percent_of_heat": 3.3}, {"branch": 2, "at": "q = (1/11, 0, 0)", "equivalent_wavevectors": 6, "frequency_cm-1": 13, "speed_km_per_s": 2.5, "lifetime_ps": 43, "percent_of_heat": 2.6}, {"branch": 3, "at": "q = (0, 0, 1/9)", "equivalent_wavevectors": 2, "frequency_cm-1": 13, "speed_km_per_s": 2.3, "lifetime_ps": 96, "percent_of_heat": 2.0}, {"branch": 2, "at": "q = (1/11, 0, 4/9)", "equivalent_wavevectors": 12, "frequency_cm-1": 29, "speed_km_per_s": 3.1, "lifetime_ps": 15, "percent_of_heat": 1.9}, {"branch": 3, "at": "q = (1/11, 0, 2/9)", "equivalent_wavevectors": 12, "frequency_cm-1": 28, "speed_km_per_s": 2.6, "lifetime_ps": 17, "percent_of_heat": 1.9}], "heat_capacity_weighted_anharmonic_linewidth_percent_of_frequency": 4.3, "cubic_forces_at_classical_thermal_displacements_percent_of_harmonic": 25, "four_phonon_percent_of_heat_carrying_phonons_scattering": 11, "tunnelling_percent_of_conductivity": 10}, "structure": {"cell": {"a": 6.6, "c": 6.79}, "sites": [["In", "2c", "1/3", "2/3", 0], ["Ge", "2e", 0, 0, 0.174], ["Se", "6k", 0.3459, 0, 0.2621]], "relaxed_in": "r²SCAN+rVV10", "starting_structure": "a calculated one, made by putting other elements into a structure from the Materials Project or the Crystallography Open Database and relaxing it with the learned potential PET-OMat"}, "ground_state": {"method": "r²SCAN+rVV10", "program": "dft", "energy_above_hull_meV_per_atom": 0, "magnetic_order": "none"}, "notes_on_the_results": {"notes": ["The conductivity would be 13% higher without four-phonon scattering, and 3% lower in the relaxation-time approximation.", "Our own correction for the longest sound waves, which phono3py's mesh samples poorly, gives 10% of the conductivity.", "Tunnelling isn't calculated again for the mean values without four-phonon scattering, with one isotope of each element and in grains, but is held at 0.16 W/(m K).", "By the fitted force constants, the lowest optical mode at Γ is 49 cm⁻¹, with 61% of its kinetic energy on In and 39% on Se; and the lowest mode of the waves that double the cell, at A, is 19 cm⁻¹, moving the atoms mostly perpendicular to c, with 53% of its kinetic energy on Se, 30% on In and 16% on Ge. Under 40 cm⁻¹ the fit can be off by tens of cm⁻¹, and can hide a weak instability.", "At 600 K its phonons are strongly damped. Heat then also shifts their frequencies, which is left out, and can change the value by a third or more.", "A separate calculation of its harmonic spectrum, by frozen waves, found no imaginary mode at its own wavevectors.", "The remaining notes are on the crystal's structure and ground state.", "At its size, the gap in r²SCAN+rVV10 is typically 20 to 40% too narrow, by our tests, and can be under half the real one."]}, "run_times": {"this_property": ["Drawing of randomly displaced supercells: 2 s on 4 vCPUs (AMD EPYC).", "r²SCAN+rVV10 single point, 100 runs: from 9 s (30 atoms, 2×2×2 k-mesh) to 36 s (50 atoms, 2×2×2 k-mesh) on 16 vCPUs, summing to 30 min.", "r²SCAN DFPT permittivity and Born charges with their ground state (10 atoms, 5×5×5 k-mesh, further k-points of its own for the field's response): 5 s on one H100 GPU.", "phono3py and FourPhonon, phonon Boltzmann transport with three-phonon scattering and randomly sampled four-phonon processes, after a fit of force constants to given forces (10 atoms, 1,089 three-phonon q-points): 5.3 min on 16 vCPUs (Intel Xeon).", "Together these used 9.3 vCPU-hours and 5 s of an H100."]}}